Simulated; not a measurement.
{"formula": "Cu3SbSe4", "space_group": "I-42m", "property": "relaxed structure and ground state", "method": {"name": "PBEsol", "program": "VASP 6.6.1", "in_general": "The crystal is relaxed with density functional theory in VASP, a plane-wave PAW code, using PBEsol, a GGA functional, with spin. DFT starts from a learned potential's guess (PET-MAD or PET-OMat) where that lies near the starting structure, and from the starting structure too where the guess goes far. A few collinear magnetic orders are tried wherever a moment survives, and the relaxation keeps the starting symmetry unless such an order lowers it. All this is at 0 K, for perfectly ordered crystals, without zero-point energy, spin–orbit coupling, a Hubbard U or long-range dispersion forces. VASP gives the energies, forces and stresses, and our own optimiser moves the atoms and the cell, with the stress corrected for the finite cutoff."}, "structure": {"cell": {"a": 5.626, "c": 11.2}, "sites": [["Cu", "2a", 0, 0, 0], ["Cu", "4d", 0, 0.5, 0.25], ["Sb", "2b", 0, 0, 0.5], ["Se", "8i", 0.2303, 0.2303, 0.1352]], "relaxed_in": "PBEsol", "starting_structure": "a measured one from the Crystallography Open Database", "before_relaxation": {"space_group": "I-42m", "cell": {"a": 5.661, "c": 11.28}, "sites": [["Cu", "2a", 0, 0, 0], ["Cu", "4d", 0, 0.5, 0.25], ["Sb", "2b", 0, 0, 0.5], ["Se", "8i", 0.2421, 0.2421, 0.1313]]}}, "values": {"volume_Å3_per_atom": 22.15, "density_g_per_cm3": 5.89, "formation_energy_eV_per_atom": -0.154, "band_gap_eV": 0.0, "magnetic_order": "none"}, "measured": ["Measured at an unlisted temperature: a = 5.661 Å and c = 11.280 Å (Zeitschrift für Kristallographie 209, 685, 1994; COD 8104120). The relaxed volume is 1.9% smaller. In the measured cell, the relaxed fractional coordinates put every atom within 0.11 Å of its measured place."], "notes_on_the_results": {"notes": ["Relaxed Cu₃SbSe₄: space group I-42m, 8 atoms in the primitive cell, 22.15 Å³ per atom, 5.89 g/cm³", "Neighbours: Cu1 has 4 Se at 2.38 Å [CuSe₄ tetrahedron, angles 101 to 114°]. Cu2 has 4 Se at 2.37 Å [CuSe₄ tetrahedron, angles 107 to 114°]. Sb has 4 Se at 2.63 Å [SbSe₄ tetrahedron]. Se has 3 Cu (2 at 2.37 and 1 at 2.38 Å) and 1 Sb at 2.63 Å. The shortest Cu–Cu distance is 3.97 Å and Cu–Sb 3.97 Å.", "Formation energy: −0.154 eV per atom, from fcc Cu (space group Fm-3m), rhombohedral Sb (space group R-3m) and trigonal Se (space group P3_121).", "Magnetism: no moments. No lower state came from starting with parallel spins.", "Band gap (PBEsol): none, so it is a metal. The density of states at the Fermi level, averaged over about 0.1 eV, is 0.32 per eV per atom."]}, "run_times": {"this_calculation": ["VASP, PBEsol single point, 4 runs (8 atoms): from 22 s (32 k-points, spin-polarised, light settings) to 42 s (245 k-points) on 16 vCPUs, summing to 2.0 min.", "The learned potential PET-OMat, finite-difference Hessian to precondition DFT's relaxation (8 atoms): 7 s on 4 vCPUs (Intel Xeon).", "VASP, PBEsol relaxation (8 atoms, 147 k-points, 4 steps): 73 s on 16 vCPUs (AMD EPYC).", "VASP, PBEsol single point with band energies (8 atoms, 245 k-points, bands at 70 k-points): 47 s on 16 vCPUs (Intel Xeon).", "Together these used 64 vCPU-minutes."]}}